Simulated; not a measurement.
{"subject": "Diffusion of one Al adatom on monolayer MoTe₂", "series": ["Adatoms on monolayer MoTe₂, in which the adatom changes", "Al adatoms on free-standing monolayers, in which the monolayer changes"], "substrate": "The cell has Mo₁₆Te₃₂ and one adatom, in 14.16 × 14.16 Å at 60°, and is 19.1 Å high. The sheet is free-standing, with no atom held, and its unstrained r²SCAN+rVV10 lattice constant is 3.540 Å. The clean slab was relaxed in each semilocal method, also from one random shake, which found nothing lower by over 0.02 eV.", "method": {"r²SCAN+rVV10": "Plane-wave PAW in the DFT code, with a cutoff of 450 eV (the middle of a smooth one), 2 × 2 k-points centred on Γ, Gaussian smearing of 0.01 eV extrapolated to zero, and a dipole correction. Spin is collinear, with a free moment. Each site and saddle is converged to 0.03 eV/Å on DFT's own forces, and each saddle's DFT curvature along its path is negative or nearly zero, unless a doubt says otherwise. Forces had an SCF tolerance of 1e-6 eV an atom, which is looser than the default. Each energy had the default, and the program's search for lower electronic states.", "rev-vdW-DF2": "Converged in the same way at its own lattice constant (-0.0%), with a cutoff of 420 eV. Its points began at r²SCAN+rVV10's, and it had no search of its own for other sites or paths.", "PBEsol": "Converged in the same way at its own lattice constant (-1.4%), with a cutoff of 420 eV. Its points began at r²SCAN+rVV10's, and it had no search of its own for other sites or paths.", "HSE06+D3(BJ)": "Single points on r²SCAN+rVV10's structures, at 420 eV, with the search for lower electronic states. D3 has its published weights, under which its coefficients can jump along a path, so the barriers are HSE06's without it. Only each route's highest saddle was repeated.", "search": "The learned potential PET-MAD-S v1.6.0, corrected to this case's 72 r²SCAN+rVV10 points, proposed the structures. From 8 unlike places it found 1 site and traced 1 path between sites. Exchange with the surface's atoms isn't covered. Every energy here is DFT's, but which sites a saddle joins, and the stability of each point in other directions, rest on that corrected potential.", "left_out": "The energies have no zero-point or thermal part, and no spin–orbit coupling. The cell is neutral, and the surface has no defects but those named."}, "known_errors": ["Against 87 measured barriers on flat faces, mostly of metals, r²SCAN+rVV10's median error is 26% (0.08 eV), more often too high than too low, which misses our mark of 20%. Between cases that share an adatom or a substrate and differ by over 0.1 eV, it has the right order in 169 of 186 pairs, with a mean error of 47% of the mean difference. The measurements have errors too, and those of different laboratories sometimes differ severalfold. Only 9 of them aren't on metals (Ge(001), Si(001), TiO2(110), graphene), and there the median error is 31% (0.09 eV), or 26% in PBEsol.", "Against 26 measured adsorption energies of metal atoms, nearly all on metals, r²SCAN+rVV10's median error is 26% (0.53 eV; always guessing the measured median gives 15%), and it binds too strongly in 21. That misses our mark of 10%.", "A harder search from other starts, begun on another potential, was made for 10 random cases of this sort. It changed 1 of 8 barriers by over 0.03 eV (+0.03 eV), and 1 more had a value in only one of the searches. Rearranged structures are only met by chance, and it met one over 0.1 eV below the usual search's lowest in none of those cases. In one its lowest site was 0.4 eV (15%) higher.", "In 5 random cases on sheets, a wider cell changed barriers by a mean of 0.01 eV (2% of their mean size) and at most 0.02 eV, and adsorption energies by a mean of 0.03 eV (1% of their mean size) and at most 0.08 eV. In 1 case the larger cell gave no barrier."], "meanings": "An adsorption energy is from the clean slab and the free atom, and is negative where the atom binds. A barrier for hopping is the highest saddle on the lowest route that was found from the adatom's lowest site to a copy of it, less that site's energy. A structure counts as rearranged, and not as a site, if an atom of the slab has left its place, or if the adatom lies over 2 Å below where it would touch the slab from above (by covalent radii).", "doubts": ["Some of these results are doubtful; see the notes after them."], "energies_eV": {"barrier for hopping, in the easiest direction": {"r²SCAN+rVV10": 0.258, "rev-vdW-DF2": 0.172, "PBEsol": 0.247, "HSE06": 0.274}, "adsorption energy": {"r²SCAN+rVV10": -1.44, "rev-vdW-DF2": -1.334, "PBEsol": -1.564, "HSE06+D3(BJ)": -1.829}}, "agreement_between_methods": ["The barrier for hopping spans 0.102 eV among these 4 methods, or 43% of their mean size.", "The adsorption energy spans 0.495 eV among these 4 methods, or 32% of their mean size.", "They agree on the sign of each energy that more than one of them gives."], "rates_per_second": {"about": "At 25, 100, 250 and 400 °C, for crossing one copy of that saddle from the site that its barrier counts from, by transition-state theory with no tunnelling or recrossing. Every method takes r²SCAN+rVV10's prefactors, which treat the adatom alone, on a held slab, as a quantum harmonic oscillator. The prefactors haven't been checked against measurements, and an error of 0.1 eV in a barrier changes a rate 49-fold at 25 °C and 5.6-fold at 400 °C.", "hopping, in the easiest direction": {"prefactor": "5.8e12, 5.7e12, 5.6e12, 5.6e12 (from vibrations of 4.1, 4.2 and 5.3 THz at the site, and 3.2 and 5.1 THz across the saddle)", "note": "The barrier is under 3 kT from 400 °C in rev-vdW-DF2. The motion is then no longer by separate hops, and the rate is only a scale.", "r²SCAN+rVV10": "2.5e8, 1.9e9, 1.8e10, 6.6e10", "rev-vdW-DF2": "7.1e9, 2.7e10, 1.2e11, 2.9e11", "PBEsol": "3.8e8, 2.6e9, 2.4e10, 8.0e10", "HSE06": "1.3e8, 1.1e9, 1.3e10, 5.0e10", "fastest_over_slowest": "53, 24, 9.6, 5.8"}}, "routes_in_r²SCAN+rVV10": {"barrier for hopping, in the easiest direction": "Routes of this height span the whole plane. On the corrected potential one of them has 1 move, of 3.5 Å, and advances by (1.8, -3.1) Å."}, "sites_and_saddles_in_r²SCAN+rVV10": {"lowest site": {"place": "the site above Mo", "nearest_neighbours_A": "2 Te at 2.87, 1 Te at 2.93", "height_over_the_clean_slab's_outermost_atom_A": 1.96, "most_displaced_atom_of_the_slab": "Mo, by 0.21 Å", "adatom's_Bader_charge_e": 0.74, "adatom's_Hirshfeld_moment_muB": 0.01, "cell's_moment_muB": 1.0, "highest_filled_and_lowest_empty_level_at_the_sampled_k_points_from_the_vacuum_eV": {"r²SCAN+rVV10": [-4.07, -3.67], "HSE06+D3(BJ)": [-4.4, -3.49]}, "atoms_around_the_adatom_A": "Al 0.00 0.00 0.00; Te -0.02 -2.04 -2.02; Te 1.76 1.04 -2.02; Te -1.95 1.13 -1.86; Mo -0.23 0.14 -3.69; Te 3.54 -2.04 -1.93; Te -3.61 -2.01 -1.94; Te -0.06 4.13 -1.94"}, "saddle of the hop": {"energy_over_the_lowest_site_eV": 0.258, "place": "0.4 Å from a hexagon's centre", "nearest_neighbours_A": "1 Te at 2.89, 1 Te at 2.93, 1 Te at 3.25", "height_over_the_clean_slab's_outermost_atom_A": 2.17, "most_displaced_atom_of_the_slab": "Mo, by 0.16 Å", "adatom's_Bader_charge_e": 0.67, "adatom's_Hirshfeld_moment_muB": 0.06, "cell's_moment_muB": 1.0, "highest_filled_and_lowest_empty_level_at_the_sampled_k_points_from_the_vacuum_eV": {"r²SCAN+rVV10": [-3.98, -3.71], "HSE06+D3(BJ)": [-4.24, -3.48]}, "adatom's_rough_share_of_the_motion_along_the_path": 0.91, "atoms_around_the_adatom_A": "Al 0.00 0.00 0.00; Te 0.31 1.80 -2.24; Te -1.45 -1.25 -2.22; Te 2.10 -1.26 -2.14; Te -3.28 1.85 -2.11; Mo -1.61 0.86 -3.96"}}, "clean_surface": {"band_edges_on_a_Γ_centred_3x3_mesh_from_the_vacuum_eV": {"r²SCAN+rVV10": [-5.07, -3.9], "HSE06+D3(BJ)": [-5.21, -3.7]}, "the_same_at_the_k_points_of_the_adatom's_runs,_which_can_miss_the_edges": {"r²SCAN+rVV10": [-5.17, -3.78], "HSE06+D3(BJ)": [-5.31, -3.57]}}, "free_atom": {"moment_muB": {"r²SCAN+rVV10": 1.0, "rev-vdW-DF2": 1.0, "PBEsol": 1.0, "HSE06+D3(BJ)": 1.0}}, "notes_on_the_results": {"doubts": ["For the lowest site and saddle of the hop, the program warned in rev-vdW-DF2 that it couldn't confirm the electronic state as the lowest.", "For the saddle of the hop, the program warned in PBEsol that it couldn't confirm the electronic state as the lowest.", "For the lowest site, the program warned in HSE06+D3(BJ) that D3's coefficients switch near this geometry, which affects the adsorption energy."]}, "run_times": ["r²SCAN+rVV10 scan of a sheet's lattice constant in the DFT code (3 atoms): 17 s on 8 vCPUs (AMD EPYC).", "r²SCAN+rVV10 relaxation of a clean slab (48 atoms): 219 s on 16 vCPUs (AMD EPYC).", "search for sites and paths on the learned potential PET-MAD-S v1.6.0 (49 atoms): 40 s on 8 vCPUs (Intel Xeon).", "r²SCAN+rVV10 single points that steer the search in the DFT code, 5 runs (49 atoms): 95 to 646 s each on 16 vCPUs (AMD EPYC 9755, Intel Xeon).", "search for sites and paths on the learned potential PET-MAD-S v1.6.0, corrected to the DFT points so far, 7 runs (49 atoms): 95 to 181 s each on 8 vCPUs (AMD EPYC, Intel Xeon).", "r²SCAN+rVV10 points that settle a minimum, and its search for lower states, in the DFT code (49 atoms): 1,395 s on 16 vCPUs (Intel Xeon).", "r²SCAN+rVV10 points that settle a saddle, and its search for lower states, in the DFT code, 7 runs (49 atoms): 590 to 10,110 s each on 16 vCPUs (AMD EPYC, Intel Xeon).", "r²SCAN+rVV10 single point of a clean slab, with the search for lower states, in the DFT code (48 atoms): 441 s on 16 vCPUs (Intel Xeon).", "r²SCAN+rVV10 states of a free atom in the DFT code (1 atoms): 222 s on 8 vCPUs (AMD EPYC).", "r²SCAN+rVV10 single point of a clean slab, for its band edges, in the DFT code (48 atoms): 10 s on 32 vCPUs (Intel Xeon).", "r²SCAN+rVV10 single points for the adatom's vibrations in the DFT code, 2 runs (49 atoms): 592 to 753 s each on 16 vCPUs (Intel Xeon).", "rev-vdW-DF2 scan of a sheet's lattice constant in the DFT code (3 atoms): 22 s on 8 vCPUs (AMD EPYC).", "rev-vdW-DF2 relaxation of a clean slab, 2 runs (48 atoms): 20 to 241 s each on 16 vCPUs (Intel Xeon 6975P-C, Intel Xeon Platinum 8488C).", "rev-vdW-DF2 single point of a clean slab, with the search for lower states, in the DFT code (48 atoms): 79 s on 16 vCPUs (AMD EPYC).", "rev-vdW-DF2 states of a free atom in the DFT code (1 atoms): 147 s on 8 vCPUs (AMD EPYC).", "rev-vdW-DF2 points that settle a minimum, and its search for lower states, in the DFT code (49 atoms): 962 s on 16 vCPUs (Intel Xeon).", "rev-vdW-DF2 points that settle a saddle, and its search for lower states, in the DFT code (49 atoms): 1,260 s on 16 vCPUs (Intel Xeon).", "PBEsol scan of a sheet's lattice constant in the DFT code (3 atoms): 17 s on 8 vCPUs (AMD EPYC).", "PBEsol relaxation of a clean slab, 2 runs (48 atoms): 15 to 191 s each on 16 vCPUs (AMD EPYC, Intel Xeon).", "PBEsol single point of a clean slab, with the search for lower states, in the DFT code (48 atoms): 82 s on 16 vCPUs (Intel Xeon).", "PBEsol states of a free atom in the DFT code (1 atoms): 65 s on 8 vCPUs (AMD EPYC).", "PBEsol points that settle a minimum, and its search for lower states, in the DFT code (49 atoms): 530 s on 16 vCPUs (Intel Xeon).", "PBEsol points that settle a saddle, and its search for lower states, in the DFT code (49 atoms): 872 s on 16 vCPUs (Intel Xeon).", "HSE06+D3(BJ) single point of a clean slab, with the search for lower states, in the DFT code (48 atoms): 46 s on one H100.", "HSE06+D3(BJ) states of a free atom in the DFT code (1 atoms): 56 s on 8 vCPUs (AMD EPYC).", "HSE06+D3(BJ) single point of a clean slab, for its band edges, in the DFT code (48 atoms): 9 s on one H100.", "HSE06+D3(BJ) single points, with the search for lower states, in the DFT code (49 atoms): 5,029 s on 32 vCPUs (Intel Xeon)."]}